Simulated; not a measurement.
{"title": "Electromigration: the electrons' wind on Cu as it jumps into a vacancy of CuAl2", "method": "Plane-wave PAW DFT, at 570 eV with a Fermi–Dirac smearing of 0.1 eV and no spin–orbit coupling, in a cell of 96 sites at the cold lattice. r²SCAN relaxed this named jump's ends, from shaken starts, and its path, by a nudged elastic band of five images that also tried three routes to the side, and searched its start and top for lower electronic states. Other routes through the crystal weren't searched here. On a spline through that band, and with no further relaxation, 19 images (half of them by symmetry) gave self-consistent Hamiltonians on 4×4×4 k-points, which the program projected on s, p and d orbitals on 2×2×2. The highest energy is that of a parabola through the top three. The wind is from our own script, and not from that program. It sets each Hamiltonian into the infinite crystal, solves for the scattered waves at the Fermi level (broadened by 0.06 eV) to all orders, fills them as a current would with one relaxation time for all, and sums their work on the atom and its yielding neighbours. Between images it interpolates the Hamiltonians by a cubic, and takes more points of that wherever the force peaks. PBEsol, RPBE and LAK take the same path, scaled to each one's own volume of the crystal, and start from the same spin state. This is a jump in the bulk, whereas atoms in a thin line mostly move along its boundaries and faces. LAK's energies aren't given.", "our tests": "From cells of 64 sites to ones of 108 or 125, r²SCAN's K changed by 1 to 11% for the own atoms of Al, Cu and Mo, by 9 µΩ·cm (over half of a value near zero) for Rh's, and by 40% for Ni in NiAl. From about 100 sites to twice as many, it changed by 7% for that jump and by 4% for one of Al in CuAl2. Twice as many images changed it by 2% or less for Mn in Cu and Nb in Al3Nb, by 3 and 12 µΩ·cm (17% and nearly all, of values near zero) for Ir in IrAl and Rh in RhSi, and by 6 to 48% for Co in Cu, Rh, Ir, W and Co2Si, whose electronic state seems to switch on the way. A band of 11 images changed it by at most 5% in five crooked jumps, and twice the broadening raised Mo's by 11%. On unrelaxed jumps in PBEsol, a rough second route through the program's own linear response gave the force at the top within about 15% in Cu and Al and 35% in Mo. The single relaxation time is untested, and matters most where electrons and holes nearly cancel.", "lab check": "This method missed its lab check. Against 14 firmly measured effective charges times resistivities, nearly all in noble or simple metals, the main method had the wrong sign in 1 (sodium, whose cold cell distorted), and erred by a factor of 1.7 on average, with a wrong sign counted as tenfold. Against 14 less certain ones it had the wrong sign in 4, and the factor was 3.3. In transition metals its sign was wrong in 3 of 4. Most measurements include the direct force, and laboratories differ severalfold. We found none for Ru, Mo, Rh, Ir, W or a compound.", "host": {"formula": "CuAl2", "structure": "θ phase", "space group": "I4/mcm (140)", "a, b and c in r²SCAN, Å": [6.001, 6.001, 4.8]}, "jump": {"sites": "from the Cu site to another", "length, Å": 4.24, "in units of a, b and c": [-0.5, -0.5, 0.0], "its path, in r²SCAN": "With its copies this jump leads only within layers. The path bends 1.3 Å off the straight line. It passes through a well 0.2 eV deep, and so is really more than one hop."}, "result": {"about": "K is the current's work over the whole jump, divided by the jump's length, the charge e and the current density. It's negative where the atom is pushed along the electrons' flow, towards the anode, and K over the metal's resistivity is the wind's part of this jump's effective charge Z*. The field's direct force isn't in it. An element's measured Z* combines all the jumps that carry it through the crystal, and a solute's also has the flow of vacancies around it.", "the wind's coefficient K, in µΩ·cm, for a current along the jump": {"r²SCAN": -111, "PBEsol": -107, "RPBE": -99, "LAK": -108}, "K with the Fermi level 0.05 eV lower and higher, in r²SCAN": [-113, -110], "direction": "As calculated, with the current along the jump, the wind pushes it along the electrons' flow in each method, and their range is 11% of their mean.", "the size of its mean force at 10 MA/cm², in r²SCAN, eV/µm": 0.11, "the highest energy over the start, with no current, eV": {"r²SCAN": 2.36, "PBEsol": 2.34, "RPBE": 2.0}, "rates": {"about": "The common logarithm of (kT/h) exp(−E/kT), per second, for this jump once the vacancy is there, with the highest energy as E. The prefactor is assumed, so it may be a power of ten or two off. In our tests, larger cells changed such barriers by up to 7%, or by up to about 2.5 powers of ten at 105 °C.", "105 °C": {"r²SCAN": -18.6, "PBEsol": -18.3, "RPBE": -13.8}, "400 °C": {"r²SCAN": -4.5, "PBEsol": -4.4, "RPBE": -1.8}}}, "along the path, in r²SCAN": {"the atom's progress along the jump at each image, Å": [0.02, 0.23, 0.45, 0.7, 0.99, 1.3, 1.58, 1.81, 1.99, 2.14, 2.27, 2.44, 2.66, 2.94, 3.25, 3.55, 3.8, 4.02, 4.22], "energy at each image, eV": [0.0, 0.17, 0.56, 1.07, 1.65, 2.13, 2.34, 2.31, 2.17, 2.09, 2.17, 2.31, 2.34, 2.13, 1.65, 1.07, 0.56, 0.17, 0.0], "K in each stretch between images, µΩ·cm": [18, -33, -105, -183, -217, -182, -107, -33, -25, -26, -36, -112, -184, -215, -180, -105, -33, 18], "its nearest atoms in r²SCAN, Å": {"at the start": ["2 Cu at 2.40", "3 Al at 2.55", "3 Al at 2.56", "2 Al at 2.57"], "at the top": ["1 Al at 2.24", "1 Al at 2.27", "1 Al at 2.28", "1 Al at 2.43", "1 Cu at 2.47"]}, "the whole defect's resistivity, µΩ·cm per at.%": {"by our script, with Ziman's formula, along the jump": {"at the start": 3.0, "at the middle image": 9.91}, "at the start, as a mean over directions": {"by that formula": 2.77, "by the program's own solver, in r²SCAN": 2.33}}}, "series": ["The electrons' wind on the host atoms in conductors for wiring"], "structures, in r²SCAN": {"crystal": {"primitive vectors, Å": [[0.0, 0.0, -4.8004], [3.0007, -3.0007, -2.4002], [-3.0007, -3.0007, 2.4002]], "atoms, Å": ["Cu 0 0 -1.2001", "Cu 0 0 -3.6003", "Al 0.9557 -2.045 -2.4002", "Al -0.9557 -3.9564 -2.4002", "Al -0.9557 -2.045 0", "Al 0.9557 -3.9564 -4.8004"], "supercell, in primitive vectors": [[0, 2, 2], [-2, 2, -2], [-3, 0, -2]]}, "the jump's two sites, Å": [[0.0, 0.0, -1.2001], [-3.0007, -3.0007, -1.2001]], "the atom and its nearest at the start, from its first site": ["Cu -0.015 -0.014 0.001", "Cu 0.001 -0.006 2.402", "Cu -0.002 0.001 -2.4", "Al -2.047 0.949 1.208", "Al 0.948 -2.047 -1.205", "Al 2.033 -0.965 1.197", "Al -0.964 2.034 -1.195", "Al -2.057 -1.009 -1.183", "Al -1.004 -2.061 1.185", "Al 0.951 2.042 1.201", "Al 2.045 0.951 -1.2", "Al -3.945 -1.006 1.183", "Al -1.01 -3.946 -1.183", "Al -2.048 -0.971 3.58", "Al -3.952 0.943 -1.206", "Al -0.974 -2.048 -3.583"], "the atom and its nearest at the top, from its first site": ["Cu -2.287 -1.358 0.606", "Al -4.341 -0.973 1.421", "Al -0.449 -2.407 1.417", "Al -1.991 -0.791 -1.587", "Al -2.046 0.995 1.166", "Cu -2.983 -3.005 2.308", "Al -2.071 -0.959 3.487", "Cu -0.029 -0.06 2.261", "Al -4.926 -2.01 -1.114", "Al -0.972 -3.871 -1.121", "Cu -2.97 -2.969 -2.326", "Al -4.024 0.999 -1.191", "Al -2.04 -5.04 1.21", "Al -5.013 -3.936 1.18", "Al 0.993 -1.967 -1.212", "Al -0.924 2.01 -1.219", "Cu -6.076 0.035 0.015", "Cu 0.088 0.034 -2.42", "Al -3.99 0.954 3.634", "Al -0.952 -3.99 3.637", "Al -5.096 -2.073 3.72"]}, "run_times": ["r²SCAN relaxation of the perfect crystal (6 atoms): 16 s on 8 vCPUs (AMD EPYC).", "r²SCAN relaxations and nudged elastic band in the DFT code (95 atoms): 1,660 s on 16 vCPUs (AMD EPYC).", "r²SCAN single points along a jump, with their models in local orbitals, in the DFT code (95 atoms): 2,926 s on 16 vCPUs (AMD EPYC).", "PBEsol stresses of the perfect crystal, for its volume, in the DFT code (6 atoms): 25 s on 8 vCPUs (AMD EPYC).", "PBEsol single points along a jump, with their models in local orbitals, in the DFT code (95 atoms): 2,712 s on 16 vCPUs (AMD EPYC).", "RPBE stresses of the perfect crystal, for its volume, in the DFT code (6 atoms): 25 s on 8 vCPUs (AMD EPYC).", "RPBE single points along a jump, with their models in local orbitals, in the DFT code (95 atoms): 3,681 s on 16 vCPUs (Intel Xeon 6975P-C).", "LAK stresses of the perfect crystal, for its volume, in the DFT code (6 atoms): 29 s on 8 vCPUs (AMD EPYC).", "LAK single points along a jump, with their models in local orbitals, in the DFT code (95 atoms): 4,257 s on 16 vCPUs (Intel Xeon 6975P-C).", "r²SCAN residual resistivity in the DFT code (95 atoms): 124 s on 16 vCPUs (AMD EPYC)."]}